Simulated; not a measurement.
{"molecule": "TiCl2Br2", "what": "How dibromodichlorotitanium ionises, takes up an electron and breaks into ions, in the gas", "formula": "Br2Cl2Ti", "about": "Each species is calculated as one molecule in vacuum, in its lowest form found. Molecules are chosen to fill series, and some have never been made.", "series": ["The ions of MCl2Br2, in the gas", "The ions of TiCl2X2, in the gas", "The ions of TiClₙBr2, in the gas", "The ions of TiCl₄₋ₙBrₙ, in the gas", "The ions of TiCl2Brₙ, in the gas", "Ions by the loss of Cl from MCl2Br2, in the gas", "Ions by the loss of Cl from TiCl2X2, in the gas", "Ions by the loss of Cl from TiCl₄₋ₙBrₙ, in the gas", "Ions by the loss of Cl from TiCl2Brₙ, in the gas", "Ions by the loss of Br from MCl2Br2, in the gas", "Ions by the loss of X from TiCl2X2, in the gas", "Ions by the loss of Br from TiClₙBr2, in the gas", "Ions by the loss of Br from TiCl₄₋ₙBrₙ, in the gas"], "method": {"program": "PySCF 2.15.1, with density fitting. Our own code converges most of its orbitals, by direct minimisation, moves the atoms, and does some of its sums in a faster order.", "structures": "Relaxed in ωB97X-D3(BJ) and def2-TZVP (def2-SVP on C and H past 12 atoms), with core potentials beyond Kr, and with diffuse s and p functions for an anion. Differences of its forces gave the harmonic vibrations. Hirshfeld's charges and spins rest on spherical, spin-restricted Hartree–Fock atoms in their ground configurations, with fractional fillings.", "search": "A neutral's shapes, conformers and spins were searched with the learned potential OrbMol-v2, and then with DFT. Each ion was relaxed in its likely spins, first in def2-SVP, from the neutral's structure, from forms that the potential proposed and, with up to 8 atoms, from stretched and bent ones. It's the lowest form that any start reached, even if its bonds changed. Other isomers weren't searched for, and may lie lower.", "energies": "Differences of single points on those structures, with all electrons and scalar relativity (X2C), in x2c-TZVPPall with diffuse s, p and d functions (on H, x2c-TZVPall with a diffuse s). Each electronic state is the lowest found in ωB97X-D3(BJ), and the other methods start from it. Open shells are unrestricted, and so is a singlet where that was found to lower it. The main method is ωB97M-V, whose VV10 term is added after convergence, and B2GP-PLYP is a double hybrid. Each species has the spin that is lowest in ωB97M-V, unless all three other functionals put another lower. PBE0, and r²SCAN more so, tend to spread a hole or an extra electron too widely, which makes such ions too stable. An anion counts only if it holds its electron, in ωB97M-V and at its own structure, since the energy of one that doesn't depends on the basis.", "CCSD(T)": "On BHandHLYP's determinant of the same state, in x2c-QZVPPall with diffuse s to f functions (on H, x2c-TZVPPall with diffuse s and p). The empty orbitals are cut to the natural ones with fillings over about 10⁻⁴, and MP2 adds the rest. The valence is correlated, with the outer core of groups 1 to 12 and the filled d shell of groups 13 and 14. It isn't extrapolated to a complete basis.", "shared_terms": "Every method's value includes the same spin–orbit shift, from two-component X2C with Boettger's screening, in a split-valence basis, with 30% exact and 70% non-collinear Slater exchange, whose spin part is scaled where a transition metal's spin would otherwise change. In tests that scaling itself lowered a state by up to 0.14 eV (2% of an ionisation energy), and which states had it isn't recorded. The shift can also miss much of a degenerate level's lowering, which matters most in small radicals of heavy metals. Adiabatic values and thresholds are for 0 K, with the same unscaled zero-point energies. Vertical ones have none. An affinity is positive where the anion lies below the neutral.", "neutrals_whose_search_was_refined_in_PBE0-D3(BJ)_in_dft": ["TiCl2Br"]}, "checks_against_measurements": ["On 24 measured vertical ionisation energies of transition metals' compounds (d⁰ and d¹⁰ halides and oxides, metallocenes and two carbonyls), ωB97M-V is off by a mean of 0.22 eV (2.3%), which passes the limit of 5% that was set beforehand, as do its trends. Its mean signed error is -0.7%, and its largest is 0.64 eV. Its differences between related molecules are 32% off, and 27 of the 30 that are clearly not zero have the right sign. The other methods' mean errors are PBE0-D3(BJ) 3.5% on 24, r²SCAN-D4 4.2% on 24, B2GP-PLYP-D3(BJ) 4.2% on 24, CCSD(T) 1.6% on 16.", "On 23 measured adiabatic ionisation energies of transition metals' compounds (small oxides, carbonyls, Cp compounds and three monofluorides), ωB97M-V is off by a mean of 0.22 eV (2.9%), which passes the limit of 5% that was set beforehand, as do its trends. It had no case like this one, so this counts as unchecked.", "On 36 measured adiabatic electron affinities of transition metals' compounds (mostly oxides and carbonyls, with only two halides), ωB97M-V is off by a mean of 0.20 eV (9.8%), which passes the limit of 12% that was set beforehand, as do its trends. It had no case like this one, so this counts as unchecked.", "On 14 measured vertical detachment energies (two thirds of them of metal halides' closed-shell anions), ωB97M-V is off by a mean of 0.13 eV (2.7%), but that is too few to judge. It gave no value for 1 more. Its mean signed error is -2.0%, and its largest is 0.22 eV. Its differences between related molecules are 17% off, and 5 of the 5 that are clearly not zero have the right sign. The other methods' mean errors are PBE0-D3(BJ) 11.1% on 14, r²SCAN-D4 15.0% on 14, B2GP-PLYP-D3(BJ) 5.4% on 14, CCSD(T) 1.2% on 14.", "On 16 measured thresholds of dissociative ionisation (of halomethanes, three hydrides and three carbonyls), ωB97M-V is off by a mean of 0.25 eV (2.1%), which passes the limit of 3% that was set beforehand, as do its trends. It had no case like this one, so this counts as unchecked.", "Vertical affinities and the other thresholds have no check of their own."], "check_of_the_search": "120 of these molecules, of up to 25 atoms, were drawn at random and calculated again from other starts, with twice the search. Of 63 main-group ones, 59 kept their ionisation energies and adiabatic affinity within 0.05 eV (about 0.5% of an ionisation energy), and in 1 a value changed by over 0.2 eV or only one search found the ion. Of 57 with a transition metal, 54 kept their ionisation energies and adiabatic affinity within 0.05 eV (about 0.5% of an ionisation energy), and in none a value changed by over 0.2 eV or only one search found the ion.", "check_in_a_second_code": "Psi4 1.11 repeated ωB97M-V's single points for 56 small molecules drawn at random, from its own first guess and with no search for the electronic state. Of 99 adiabatic ionisation energies and affinities, 88 agree within 0.02 eV (about 0.2% of an ionisation energy, or 1% of an affinity), and 9 differ by over 0.1 eV. In 8 of those Psi4's total energies are the higher, as they would be if it stopped in a higher state. The median difference is 0.3 meV. ", "doubts": ["Some of these results are doubtful; see the notes after them."], "ionisation": {"vertical_ionisation_energy": {"eV": {"ωB97M-V": 10.87, "PBE0-D3(BJ)": 10.61, "r²SCAN-D4": 10.47, "B2GP-PLYP-D3(BJ)": 10.79, "CCSD(T)": 10.87}, "agreement": "They agree on its sign, and span 0.40 eV (4% of ωB97M-V's).", "of_which_eV": {"spin–orbit": -0.09}}, "adiabatic_ionisation_energy": {"eV": {"ωB97M-V": 10.44, "PBE0-D3(BJ)": 10.31, "r²SCAN-D4": 10.32, "B2GP-PLYP-D3(BJ)": 10.45, "CCSD(T)": 10.53}, "agreement": "They agree on its sign, and span 0.22 eV (2% of ωB97M-V's).", "of_which_eV": {"zero-point": -0.01, "spin–orbit": -0.02}}, "the_ion's_relaxation_from_the_neutral's_structure_in_ωB97M-V_eV": -0.49, "the_orbital_that_is_emptied_in_ωB97M-V": {"percent_on": {"Br 4p": 92, "Cl 3p": 7}, "rms_radius_Å": 2.3, "without_that_electron_it_is_a": "doublet"}}, "attachment": {"vertical_electron_affinity": {"eV": {"ωB97M-V": 2.65, "PBE0-D3(BJ)": 2.4, "r²SCAN-D4": 2.0, "B2GP-PLYP-D3(BJ)": 2.11, "CCSD(T)": 2.28}, "agreement": "They agree on its sign, and span 0.65 eV (25% of ωB97M-V's).", "of_which_eV": {"spin–orbit": 0.0}}, "adiabatic_electron_affinity": {"eV": {"ωB97M-V": 3.21, "PBE0-D3(BJ)": 2.91, "r²SCAN-D4": 2.52, "B2GP-PLYP-D3(BJ)": 2.64, "CCSD(T)": 2.78}, "agreement": "They agree on its sign, and span 0.69 eV (21% of ωB97M-V's).", "of_which_eV": {"zero-point": 0.03, "spin–orbit": 0.0}}, "anion's_vertical_detachment_energy": {"eV": {"ωB97M-V": 3.61, "PBE0-D3(BJ)": 3.29, "r²SCAN-D4": 2.8, "B2GP-PLYP-D3(BJ)": 2.96, "CCSD(T)": 3.13}, "agreement": "They agree on its sign, and span 0.81 eV (22% of ωB97M-V's).", "of_which_eV": {"spin–orbit": -0.01}}, "the_ion's_relaxation_from_the_neutral's_structure_in_ωB97M-V_eV": -0.53, "the_extra_electron's_orbital_in_the_relaxed_anion_in_ωB97M-V": {"percent_on": {"Ti 3d": 72, "Br 4p": 11, "Cl 3p": 8, "beyond the free atoms' filled and partly filled shells": 8}, "rms_radius_Å": 1.4, "without_that_electron_it_is_a": "singlet"}}, "breaking": {"a_threshold_is": "The least energy that an electron has to bring, for two parts at rest in their lowest forms. An ion can appear later than that, since no barrier or rate of breaking is calculated, and attachment happens only at the molecule's resonances, which aren't calculated either. A negative threshold means that the step gives out energy. To break a bond into neutrals or an ion pair, an electron usually has to excite the molecule first, which can take several eV more than the energy given. Only the breaks that are listed were calculated, and another, such as one within a ligand or the loss of H2 or HX, may need less.", "breaks": [{"parts": [{"species": "TiClBr2", "name": "dibromochlorotitanium", "spins": {"TiClBr2": "doublet", "TiClBr2⁺": "singlet", "TiClBr2⁻": "triplet"}, "in_ωB97M-V_eV": {"adiabatic ionisation energy": 9.02, "adiabatic electron affinity": 2.37}}, {"species": "Cl", "name": "chlorine atom", "spins": {"Cl": "doublet", "Cl⁺": "triplet", "Cl⁻": "singlet"}, "in_ωB97M-V_eV": {"adiabatic ionisation energy": 12.99, "adiabatic electron affinity": 3.59}}], "thresholds": [{"bond dissociation energy at 0 K": "TiCl2Br2 → TiClBr2 + Cl", "eV": {"ωB97M-V": 3.6, "PBE0-D3(BJ)": 3.8, "r²SCAN-D4": 4.16, "B2GP-PLYP-D3(BJ)": 4.09, "CCSD(T)": 3.99}, "agreement": "They agree on its sign, and span 0.56 eV (16% of ωB97M-V's).", "of_which_eV": {"zero-point": -0.05, "spin–orbit": -0.04}}, {"dissociative ionisation": "e⁻ + TiCl2Br2 → TiClBr2⁺ + Cl + 2 e⁻", "eV": {"ωB97M-V": 12.62, "PBE0-D3(BJ)": 12.57, "r²SCAN-D4": 12.62, "B2GP-PLYP-D3(BJ)": 12.54, "CCSD(T)": 12.6}, "agreement": "They agree on its sign, and span 0.08 eV (1% of ωB97M-V's).", "of_which_eV": {"zero-point": -0.04, "spin–orbit": -0.05}, "dissociation_energy_of_TiCl2Br2⁺_into_these_in_ωB97M-V_eV": 2.18}, {"dissociative ionisation": "e⁻ + TiCl2Br2 → TiClBr2 + Cl⁺ + 2 e⁻", "eV": {"ωB97M-V": 16.59, "PBE0-D3(BJ)": 16.77, "r²SCAN-D4": 17.19, "B2GP-PLYP-D3(BJ)": 16.98, "CCSD(T)": 16.89}, "agreement": "They agree on its sign, and span 0.60 eV (4% of ωB97M-V's).", "of_which_eV": {"zero-point": -0.05, "spin–orbit": -0.01}, "dissociation_energy_of_TiCl2Br2⁺_into_these_in_ωB97M-V_eV": 6.15}, {"dissociative attachment": "e⁻ + TiCl2Br2 → TiClBr2⁻ + Cl", "eV": {"ωB97M-V": 1.23, "PBE0-D3(BJ)": 1.6, "r²SCAN-D4": 2.17, "B2GP-PLYP-D3(BJ)": 1.95, "CCSD(T)": 1.86}, "agreement": "They agree on its sign, and span 0.94 eV (76% of ωB97M-V's).", "of_which_eV": {"zero-point": -0.07, "spin–orbit": -0.03}, "dissociation_energy_of_TiCl2Br2⁻_into_these_in_ωB97M-V_eV": 4.44}, {"dissociative attachment": "e⁻ + TiCl2Br2 → TiClBr2 + Cl⁻", "eV": {"ωB97M-V": 0.02, "PBE0-D3(BJ)": 0.28, "r²SCAN-D4": 0.59, "B2GP-PLYP-D3(BJ)": 0.58, "CCSD(T)": 0.47}, "agreement": "They leave its sign open, as one is within 0.05 eV of zero, and span 0.57 eV.", "of_which_eV": {"zero-point": -0.05, "spin–orbit": 0.0}, "dissociation_energy_of_TiCl2Br2⁻_into_these_in_ωB97M-V_eV": 3.23}, {"ion pair": "e⁻ + TiCl2Br2 → TiClBr2⁺ + Cl⁻ + e⁻", "eV": {"ωB97M-V": 9.03, "PBE0-D3(BJ)": 9.05, "r²SCAN-D4": 9.05, "B2GP-PLYP-D3(BJ)": 9.03, "CCSD(T)": 9.08}, "agreement": "They agree on its sign, and span 0.05 eV (1% of ωB97M-V's).", "of_which_eV": {"zero-point": -0.04, "spin–orbit": -0.01}}]}, {"parts": [{"species": "TiCl2Br", "name": "bromodichlorotitanium", "spins": {"TiCl2Br": "doublet", "TiCl2Br⁺": "singlet", "TiCl2Br⁻": "triplet"}, "in_ωB97M-V_eV": {"adiabatic ionisation energy": 9.09, "adiabatic electron affinity": 2.28}}, {"species": "Br", "name": "bromine atom", "spins": {"Br": "doublet", "Br⁺": "triplet", "Br⁻": "singlet"}, "in_ωB97M-V_eV": {"adiabatic ionisation energy": 11.71, "adiabatic electron affinity": 3.23}}], "thresholds": [{"bond dissociation energy at 0 K": "TiCl2Br2 → TiCl2Br + Br", "eV": {"ωB97M-V": 2.84, "PBE0-D3(BJ)": 3.15, "r²SCAN-D4": 3.52, "B2GP-PLYP-D3(BJ)": 3.46, "CCSD(T)": 3.31}, "agreement": "They agree on its sign, and span 0.68 eV (24% of ωB97M-V's).", "of_which_eV": {"zero-point": -0.05, "spin–orbit": -0.15}}, {"dissociative ionisation": "e⁻ + TiCl2Br2 → TiCl2Br⁺ + Br + 2 e⁻", "eV": {"ωB97M-V": 11.94, "PBE0-D3(BJ)": 12.02, "r²SCAN-D4": 12.08, "B2GP-PLYP-D3(BJ)": 12.06, "CCSD(T)": 12.04}, "agreement": "They agree on its sign, and span 0.14 eV (1% of ωB97M-V's).", "of_which_eV": {"zero-point": -0.02, "spin–orbit": -0.15}, "dissociation_energy_of_TiCl2Br2⁺_into_these_in_ωB97M-V_eV": 1.49}, {"dissociative ionisation": "e⁻ + TiCl2Br2 → TiCl2Br + Br⁺ + 2 e⁻", "eV": {"ωB97M-V": 14.55, "PBE0-D3(BJ)": 14.9, "r²SCAN-D4": 15.33, "B2GP-PLYP-D3(BJ)": 15.13, "CCSD(T)": 14.98}, "agreement": "They agree on its sign, and span 0.78 eV (5% of ωB97M-V's).", "of_which_eV": {"zero-point": -0.05, "spin–orbit": -0.2}, "dissociation_energy_of_TiCl2Br2⁺_into_these_in_ωB97M-V_eV": 4.11}, {"dissociative attachment": "e⁻ + TiCl2Br2 → TiCl2Br⁻ + Br", "eV": {"ωB97M-V": 0.56, "PBE0-D3(BJ)": 1.03, "r²SCAN-D4": 1.6, "B2GP-PLYP-D3(BJ)": 1.38, "CCSD(T)": 1.26}, "agreement": "They agree on its sign, and span 1.04 eV (186% of ωB97M-V's).", "of_which_eV": {"zero-point": -0.07, "spin–orbit": -0.15}, "dissociation_energy_of_TiCl2Br2⁻_into_these_in_ωB97M-V_eV": 3.77}, {"dissociative attachment": "e⁻ + TiCl2Br2 → TiCl2Br + Br⁻", "eV": {"ωB97M-V": -0.39, "PBE0-D3(BJ)": -0.12, "r²SCAN-D4": 0.19, "B2GP-PLYP-D3(BJ)": 0.22, "CCSD(T)": 0.05}, "agreement": "They disagree on its sign, and span 0.61 eV (156% of ωB97M-V's).", "of_which_eV": {"zero-point": -0.05, "spin–orbit": 0.01}, "dissociation_energy_of_TiCl2Br2⁻_into_these_in_ωB97M-V_eV": 2.82}, {"ion pair": "e⁻ + TiCl2Br2 → TiCl2Br⁺ + Br⁻ + e⁻", "eV": {"ωB97M-V": 8.71, "PBE0-D3(BJ)": 8.76, "r²SCAN-D4": 8.75, "B2GP-PLYP-D3(BJ)": 8.82, "CCSD(T)": 8.78}, "agreement": "They agree on its sign, and span 0.11 eV (1% of ωB97M-V's).", "of_which_eV": {"zero-point": -0.02, "spin–orbit": 0.0}}]}], "notes": ["In ωB97M-V the lowest dissociative ionisation here is e⁻ + TiCl2Br2 → TiCl2Br⁺ + Br + 2 e⁻, at 11.94 eV. It's the lowest in the other methods too.", "In ωB97M-V the lowest dissociative attachment here is e⁻ + TiCl2Br2 → TiCl2Br + Br⁻, at -0.39 eV. It's the lowest in the other methods too."]}, "structures": [{"species": "TiCl2Br2", "spin": "singlet", "starts_relaxed": {"by the learned potential": 16, "by DFT": 5}, "in_ωB97X-D3(BJ)": {"parts": [{"part": "Ti", "count": 1, "Hirshfeld_charge_e": 0.36}, {"part": "Cl", "count": 2, "distances_Å": {"Ti–Cl": 2.154}, "Hirshfeld_charge_e": -0.1}, {"part": "Br", "count": 2, "distances_Å": {"Ti–Br": 2.3}, "Hirshfeld_charge_e": -0.07}], "angles_degrees": {"Br–Ti–Br": [109], "Br–Ti–Cl": [109, 110], "Cl–Ti–Cl": [110]}, "zero_point_energy_eV": 0.141, "harmonic_wavenumbers_cm⁻¹": "83 95 113 115 121 311 421 493 521", "atoms_Å": "Ti 0.000 0.000 0.000; Cl 0.421 -1.963 -0.780; Cl -2.109 0.189 0.394; Br 0.640 1.589 -1.535; Br 1.176 0.324 1.950"}}, {"species": "TiCl2Br2⁺", "spin": "doublet", "⟨S²⟩_in_ωB97M-V": 0.76, "starts_relaxed": {"by the learned potential": 22, "by DFT": 9}, "in_ωB97X-D3(BJ)": {"parts": [{"part": "Ti", "count": 1, "Hirshfeld_charge_e": 0.5, "Hirshfeld_spin": -0.02}, {"part": "Cl", "count": 2, "distances_Å": {"Ti–Cl": 2.104}, "Hirshfeld_charge_e": 0.03, "Hirshfeld_spin": 0.01}, {"part": "Br", "count": 2, "distances_Å": {"Ti–Br": 2.373}, "Hirshfeld_charge_e": 0.22, "Hirshfeld_spin": 0.51}], "angles_degrees": {"Br–Ti–Br": [76], "Br–Ti–Cl": [115], "Cl–Ti–Cl": [115]}, "zero_point_energy_eV": 0.136, "harmonic_wavenumbers_cm⁻¹": "69 73 93 105 135 266 321 540 587", "atoms_Å": "Ti 0.000 0.000 0.000; Cl -1.909 0.457 -0.758; Cl 1.263 1.662 0.265; Br 1.035 -1.912 -0.951; Br 0.034 -1.591 1.761"}}, {"species": "TiCl2Br2⁻", "spin": "doublet", "⟨S²⟩_in_ωB97M-V": 0.75, "starts_relaxed": {"by the learned potential": 22, "by DFT": 9}, "in_ωB97X-D3(BJ)": {"parts": [{"part": "Ti", "count": 1, "Hirshfeld_charge_e": 0.22, "Hirshfeld_spin": 0.9}, {"part": "Cl", "count": 2, "distances_Å": {"Ti–Cl": 2.268}, "Hirshfeld_charge_e": -0.3, "Hirshfeld_spin": 0.02}, {"part": "Br", "count": 2, "distances_Å": {"Ti–Br": 2.432}, "Hirshfeld_charge_e": -0.31, "Hirshfeld_spin": 0.03}], "angles_degrees": {"Br–Ti–Br": [110], "Br–Ti–Cl": [106, 110], "Cl–Ti–Cl": [114]}, "zero_point_energy_eV": 0.111, "harmonic_wavenumbers_cm⁻¹": "37 70 91 92 101 250 335 380 428", "atoms_Å": "Ti 0.000 0.000 0.000; Cl 0.569 -2.068 -0.735; Cl -2.223 0.285 0.349; Br 0.633 1.687 -1.634; Br 1.229 0.323 2.073"}}], "notes_on_the_results": {"doubts": ["ωB97M-V is 0.70 eV from CCSD(T) for e⁻ + TiCl2Br2 → TiCl2Br⁻ + Br (and over 0.35 eV for the vertical electron affinity, the adiabatic electron affinity, the anion's vertical detachment energy and 6 more thresholds), so the main value is unsure.", "CCSD(T) is unsure, since its triples move it by 1.10 eV for e⁻ + TiCl2Br2 → TiClBr2⁻ + Cl (and over 0.6 eV for the vertical electron affinity, the adiabatic electron affinity, the anion's vertical detachment energy and 7 more thresholds)."]}, "run_times": ["search over shapes, conformers and spins, with the learned potential OrbMol-v2, 2 runs (4 to 5 atoms): 14 s each on 4 vCPUs (AMD EPYC).", "ωB97X-D3(BJ) relaxations of a neutral species, with its vibrations, and its single points in four functionals and with spin–orbit coupling, and its ions at that structure, its Hartree–Fock orbitals and its dipole in small fields, in PySCF (5 atoms): 911 s on 8 vCPUs (AMD EPYC).", "CCSD(T) in a quadruple-zeta basis, in PySCF, 18 runs (4 to 5 atoms): 138 to 2,530 s each on 16 vCPUs (AMD EPYC, Intel Xeon).", "search over the ions' shapes, conformers and spins, with the learned potential OrbMol-v2, 3 runs (4 to 5 atoms): 17 to 24 s each on 4 vCPUs (AMD EPYC).", "ωB97X-D3(BJ) relaxations of a cation, with its vibrations, and its single points in four functionals and with spin–orbit coupling, in PySCF (5 atoms): 905 s on 8 vCPUs (Intel Xeon).", "ωB97X-D3(BJ) relaxations of an anion, with its vibrations, and its single points in four functionals and with spin–orbit coupling, in PySCF (5 atoms): 1,400 s on 8 vCPUs (AMD EPYC).", "ωB97X-D3(BJ) relaxations of a neutral species, with its vibrations, and its single points in four functionals and with spin–orbit coupling, and its ions at that structure, its Hartree–Fock orbitals and its dipole in small fields, in PySCF, 4 runs (1 to 4 atoms): 18 to 1,096 s each on 4 vCPUs (AMD EPYC).", "ωB97X-D3(BJ) relaxations of a cation, with its vibrations, and its single points in four functionals and with spin–orbit coupling, in PySCF, 4 runs (1 to 4 atoms): 14 to 1,565 s each on 4 vCPUs (AMD EPYC).", "ωB97X-D3(BJ) relaxations of an anion, with its vibrations, and its single points in four functionals and with spin–orbit coupling, in PySCF, 4 runs (1 to 4 atoms): 13 to 2,745 s each on 4 vCPUs (AMD EPYC).", "CCSD(T) in a quadruple-zeta basis, in PySCF, 6 runs (1 atoms): 6 to 16 s each on 4 vCPUs (AMD EPYC)."]}